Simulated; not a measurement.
{"formula": "YAg2", "space_group": "I4/mmm", "property": "vacancy", "of": {"defect": "Ag vacancy", "charge": 0}, "method": {"name": "r²SCAN supercell, relaxed in a fixed cell", "program": "dft", "known_error": "In 25 pure metals the vacancy's energy was 0.3 eV from the measured one on average and up to 1.1 eV off; no alloy or metallic compound was checked, and of magnetic compounds only two oxides, whose O vacancies were 0.3 and 0.9 eV too high."}, "notes": ["It is in a supercell of 48 atoms that repeats every 10.5 Å.", "In the compound the chemical potential of Ag is at most its element's, and wherever it is lower, the vacancy costs less by as much."], "caution": "The crystal's structure or ground state is in some doubt; see the notes after the results.", "structure": {"cell": {"a": 3.715, "c": 9.226}, "sites": [["Y", "2a", 0, 0, 0], ["Ag", "4e", 0, 0, 0.3291]], "relaxed_in": "r²SCAN", "starting_structure": "a calculated one from the Materials Project"}, "values": {"formation_energy_with_its_atom_put_in_its_element_eV": 1.18, "the_same_with_no_atom_moved_eV": 1.27, "element_as": "fcc Ag (space group Fm-3m)", "change_of_net_moment_muB": 0.0}, "ground_state": {"method": "r²SCAN", "program": "dft", "energy_above_hull_meV_per_atom": 0, "magnetic_order": "none"}, "notes_on_the_results": {"notes": ["Relaxing moves the nearest atoms: 5 Ag by 0.06 Å outwards on average; 5 Y by 0.05 to 0.21 Å inwards.", "A learned potential (PET-OMat) gave DFT its first guess, and found no other low minimum by pushing the atoms around this vacancy.", "The remaining notes are on the crystal's structure and ground state.", "Learned potentials relaxed some other structures of this formula and put them higher, and DFT didn't calculate them, so one may still be lower."]}, "run_times": {"this_property": ["The learned potential PET-OMat, relaxations of a supercell with a vacancy (47 atoms, 1 defect position): 26 s on 16 vCPUs (AMD EPYC).", "r²SCAN relaxation in a fixed cell, 2 runs (16 k-points, 4 steps): 20 s (47 atoms) and 21 s (48 atoms) on 16 vCPUs (AMD EPYC).", "r²SCAN single point, 3 runs (47 atoms): from 35 s (16 k-points, spin-polarised) to 67 s (144 k-points) on 16 vCPUs (AMD EPYC), summing to 2.3 min.", "r²SCAN single point, 3 runs: from 5 s (3 atoms, 256 k-points) to 40 s (47 atoms, 16 k-points) on 4 vCPUs (AMD EPYC), summing to 57 s.", "Together these used 58 vCPU-minutes.", "Its runs, timed or not, include those on the perfect crystal, but not any shared ones behind its element's energy."]}}